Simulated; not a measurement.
{"formula": "Ba3Te", "space_group": "R-3m", "property": "magnetic ground state among collinear orders", "method": {"name": "r²SCAN+rVV10", "program": "dft", "known_error": "On metals with no moment on V to Ni or in an f shell in our tests, it told rightly whether a magnet has a net moment or is an antiferromagnet in 4 of 7, gave moments to 7 of 18 that have no magnetic order, and made weak magnets' moments several times too large. Its competing phases and elements may have used any of our builds. Put on one zero, their energies agreed within 0.13 meV per atom in nine of ten, but about one magnetic run in fifty ended in another state."}, "notes": ["The moments are spins alone, and a site's is that within a sphere whose radius is about 0.4 of its atom's shortest bond.", "A label such as Ba1 counts that element's sites, in the structure's order.", "The values leave out spin–orbit coupling.", "r²SCAN+rVV10 can give a metal moments that are too large, or that the real one lacks, and can choose the wrong order."], "caution": "Some of these results are doubtful; see the notes after them.", "structure": {"cell": {"a": 4.734, "c": 36.041}, "sites": [["Ba", "3a", 0, 0, 0], ["Ba", "6c", 0, 0, 0.2255], ["Te", "3b", 0, 0, 0.5]], "relaxed_in": "r²SCAN+rVV10", "starting_structure": "a calculated one from the Alexandria database"}, "values": {"magnetic_order": "antiferromagnetic", "kind_of_order_is_decided_in_this_method": true, "net_moment_μB_per_formula_unit": 0.0, "site_moments_μB": {"Ba1": [0.06, -0.06], "Ba2": [0.03, -0.03]}}, "ground_state": {"method": "r²SCAN+rVV10", "program": "dft", "energy_above_hull_meV_per_atom": 85}, "notes_on_the_results": {"notes": ["By their coarse meshes of k-points, the list's energies can be several meV off.", "Spins are opposed in 1/3 of the Ba1–Ba1 pairs at 4.73 Å and in none of the Ba2–Ba2 pairs at 4.73 Å.", "This is the lowest state found from seven collinear starts. The list's distances and energies, per magnetic atom, are from rougher runs with fewer k-points, on the structure relaxed from parallel spins. With the full k-points, this state lies 23 meV per magnetic atom below parallel spins. Relaxing the crystal in its magnetic order failed or led to another order, so its structure is not its own minimum. The list leaves out further states, from +19.4 up. The atoms that count as magnetic here are 2/3 of the Ba."]}}